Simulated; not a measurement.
{"material": "amorphous SiO₂/largely crystalline HfO₂ with an oxide layer of Th", "family": "dipole layers between amorphous silica and largely crystalline hafnia", "design": {"dopant": "Th", "codopant": null, "share": 50}, "added_cations_1e14_per_cm2": {"Th": 7.26}, "method": "Learned potentials made this structure. NEP89 quenched the two films, and PET-MAD relaxed them, and then, with every mass set to 25 u, melted the middle of the stack at 5000 K, held it at 3200 K for 4.5 ps, cooled it to 1400 K in 9 ps and then to 100 K, and relaxed it. r²SCAN at 500 eV (PAW, Γ point, dipole correction) then relaxed it for up to 12 steps, towards 0.12 eV/Å. Atoms tagged 0 stayed where the potentials put them, and those tagged 2 moved as one body. The undoped stacks' and crystalline oxides' values were calculated beforehand in the DFT code, with the same PAW files. A threshold shift is the vacuum step of a blank, which is the same stack with a layer of HfO₂, less this stack's.", "check_against_measurements": "This method missed its check: for six elements, differences between mean shifts were 0.32 V off, where 0.25 was allowed and predicting no change gives 0.44. That supports a large change's direction, and not its size. The other quantities are unchecked. No measured shift was compared for Th.", "limits": "There is no silicon channel, gate metal or fixed charge, and the layer was put at the interface by hand. The potentials have no explicit long-range electrostatics. PET-MAD's energies favour large dipoles more than r²SCAN's do, so it probably exaggerates differences between layers. The slab's free faces can set its gap. The melt's height is fixed by an assumed volume for each oxide, which the added thickness mostly repeats.", "note": "This is one small glass. Its step scatters from glass to glass by 0.6 to 1.2 V, depending on the layer, so only the mean of many is a prediction. A state's shares are as the DFT code divides it among the atoms, and another division would give other shares.", "zero_of_the_shifts": "The blank only adds HfO₂ to HfO₂, which should shift nothing, yet its vacuum step lies 0.26 ± 0.05 V from that of the stack with no layer, for an unknown cause. So the zero of these shifts is unsure by about that much, and those from the blank were mostly more negative than the measured ones.", "threshold_shift_of_all_cells_V": {"mean": -0.469, "standard_error": 0.066, "cells": 127, "mean_from_the_stack_with_no_layer": -0.197}, "r2SCAN": {"vacuum_step_hafnia_less_silica_eV": -1.802, "slab_gap_eV": 3.815, "highest_filled_state_shares": {"Si": 0.03, "O": 0.96, "Hf": 0.0, "Th": 0.01}, "lowest_empty_state_shares": {"Si": 0.0, "O": 0.45, "Hf": 0.55, "Th": 0.0}, "threshold_shift_V": 0.262, "largest_force_left_eV_per_angstrom": 0.114, "dopants": {"Th": {"effective_coordination_number": 5.38, "oxygen_bond_angstrom": 2.335, "share_of_its_oxygens_on_Si": 0.5, "share_of_its_oxygens_on_Hf": 0.36}}, "Si_O_Si_bridges": 40, "oxygens_on_one_Si": 16, "O_O_bonds": 0}, "structure_from_the_learned_potentials": {"cell_angstrom": [10.5, 10.5, 30.0], "elements": "Si O Si O O O O Si Si Si O Si Si O O O O O Si O O O Si Si O O Si O O Si Si O Si O O O O O Si O O Si O O O O O Si Si O O O O Si Si O O O O O O Si Si O O O O Si O Si O O O Hf Hf O Hf Hf O Hf Hf O O O O O O O O O Hf Hf Hf O O O O O O O Hf Hf Hf Hf O O O O Hf O O O Hf O O Hf O O O O O Hf O O O O O Hf O O O O Hf O Hf Hf Hf Hf O O O O O Hf Th Th O O O Th Th O O O Th O Th O Th O O O Th O O O O O", "tags": "111110010000110110011101010101100001001110000101001011000001110010111011222111211211211111222111121211121212111112122212112122121112111112111221111111111111111111111111", "positions_angstrom": [[6.014, 6.154, 9.478], [10.211, 8.046, 10.75], [2.373, 2.633, 10.181], [2.684, 8.348, 13.142], [7.28, 0.213, 9.985], [4.228, 0.771, 6.084], [3.615, 0.023, 8.439], [0.49, 6.78, 10.129], [8.544, 1.323, 6.2], [1.654, 8.799, 6.705], [7.317, 7.693, 6.182], [6.32, 3.353, 6.237], [9.583, 4.929, 12.097], [9.308, 2.959, 15.881], [10.498, 6.438, 8.626], [6.537, 6.328, 13.914], [0.256, 5.498, 11.133], [3.289, 8.769, 6.536], [4.272, 9.977, 7.054], [6.456, 6.206, 11.034], [4.002, 6.012, 14.052], [9.912, 3.86, 13.392], [1.027, 1.058, 5.916], [5.404, 3.04, 9.121], [3.034, 5.487, 8.101], [6.354, 2.548, 10.304], [7.544, 6.204, 6.824], [2.06, 7.144, 9.961], [8.376, 9.32, 8.065], [7.096, 10.339, 11.567], [8.799, 3.879, 14.665], [3.107, 3.1, 7.211], [0.102, 6.146, 7.046], [7.594, 2.522, 5.652], [7.888, 10.376, 5.785], [8.564, 9.743, 12.022], [9.104, 5.886, 6.517], [1.35, 9.315, 8.246], [1.902, 9.777, 13.291], [9.857, 0.029, 9.922], [2.139, 3.041, 11.71], [2.081, 4.222, 7.746], [1.308, 1.248, 7.521], [0.946, 4.78, 6.738], [2.177, 1.953, 5.138], [3.929, 2.646, 9.668], [8.712, 1.345, 7.845], [8.15, 6.585, 14.164], [7.343, 9.203, 6.785], [6.665, 4.953, 6.244], [7.191, 7.123, 16.899], [1.139, 9.95, 5.658], [8.634, 8.016, 14.664], [3.363, 6.238, 9.583], [8.544, 0.18, 8.969], [5.803, 9.532, 7.176], [6.145, 2.661, 7.715], [0.892, 7.412, 6.396], [7.179, 6.339, 8.403], [8.648, 5.409, 15.218], [1.539, 3.619, 9.166], [1.712, 10.22, 16.224], [2.012, 0.276, 8.633], [4.918, 3.121, 5.4], [3.783, 5.685, 11.066], [10.025, 1.533, 5.556], [1.887, 1.07, 10.019], [9.981, 9.566, 11.246], [5.464, 4.653, 9.21], [3.613, 2.255, 5.91], [4.723, 7.139, 9.222], [5.911, 9.264, 11.834], [2.113, 9.711, 23.014], [9.119, 8.04, 24.144], [0.38, 5.603, 22.535], [0.376, 3.729, 21.476], [9.137, 2.727, 21.913], [0.383, 6.044, 18.461], [9.128, 4.614, 23.041], [5.679, 2.446, 17.899], [5.616, 7.977, 20.468], [7.37, 6.795, 24.272], [6.669, 1.113, 12.53], [7.397, 1.147, 21.732], [5.617, 1.648, 23.718], [3.978, 6.373, 16.682], [7.34, 9.032, 20.794], [4.233, 3.854, 18.281], [5.519, 2.204, 15.909], [0.325, 6.474, 20.533], [3.86, 0.312, 23.551], [7.361, 0.312, 23.562], [5.616, 8.048, 24.137], [3.917, 8.997, 20.841], [3.893, 3.702, 21.501], [2.143, 7.194, 18.742], [6.777, 4.202, 17.6], [3.872, 9.234, 24.854], [5.607, 9.788, 19.095], [9.12, 1.644, 23.734], [0.412, 0.546, 19.64], [2.429, 2.672, 17.636], [3.866, 0.424, 19.823], [3.88, 5.607, 22.534], [3.821, 6.314, 20.592], [2.119, 1.648, 23.716], [7.375, 3.707, 21.49], [2.108, 7.141, 22.337], [7.447, 5.92, 18.44], [3.894, 1.167, 21.736], [0.43, 2.06, 18.096], [2.031, 1.319, 16.022], [2.124, 2.721, 21.871], [5.63, 4.62, 23.031], [5.488, 6.886, 18.758], [0.359, 0.31, 23.561], [5.61, 7.14, 22.331], [3.869, 6.793, 24.274], [2.254, 1.988, 19.876], [0.365, 9.23, 24.862], [2.139, 9.972, 19.398], [7.4, 0.441, 19.804], [7.359, 9.233, 24.862], [5.671, 1.838, 19.946], [2.129, 4.618, 23.032], [0.37, 6.789, 24.281], [1.798, 4.627, 18.28], [7.385, 5.604, 22.534], [9.255, 4.724, 18.474], [9.092, 1.972, 19.945], [3.942, 1.279, 17.951], [5.618, 9.713, 23.002], [9.103, 2.81, 17.898], [0.335, 9.112, 20.819], [3.627, 5.738, 18.608], [9.141, 8.113, 20.52], [5.625, 2.729, 21.938], [2.116, 8.043, 24.142], [2.99, 9.228, 16.483], [9.108, 9.963, 19.198], [0.399, 1.161, 21.671], [9.122, 7.137, 22.336], [9.113, 9.707, 23.016], [2.086, 8.13, 20.507], [5.132, 0.802, 14.128], [4.856, 7.382, 12.468], [9.101, 7.31, 18.664], [1.457, 5.233, 14.241], [7.508, 1.552, 18.018], [9.058, 8.749, 16.692], [6.417, 3.876, 11.93], [3.051, 3.702, 15.901], [8.928, 6.234, 12.785], [1.131, 9.592, 14.764], [2.05, 3.181, 13.886], [7.371, 6.367, 20.507], [5.183, 4.572, 15.313], [4.512, 3.178, 13.542], [2.181, 6.994, 15.173], [2.909, 0.561, 13.394], [0.726, 9.998, 12.192], [5.145, 9.17, 14.623], [5.356, 8.616, 16.828], [0.385, 6.94, 16.669], [7.13, 9.803, 16.6], [0.453, 10.006, 17.231], [7.311, 3.552, 14.068], [8.474, 4.094, 11.298]]}, "structure_after_r2SCAN": {"cell_angstrom": [10.5, 10.5, 30.0], "elements": "Si O Si O O O O Si Si Si O Si Si O O O O O Si O O O Si Si O O Si O O Si Si O Si O O O O O Si O O Si O O O O O Si Si O O O O Si Si O O O O O O Si Si O O O O Si O Si O O O Hf Hf O Hf Hf O Hf Hf O O O O O O O O O Hf Hf Hf O O O O O O O Hf Hf Hf Hf O O O O Hf O O O Hf O O Hf O O O O O Hf O O O O O Hf O O O O Hf O Hf Hf Hf Hf O O O O O Hf Th Th O O O Th Th O O O Th O Th O Th O O O Th O O O O O", "tags": "111110010000110110011101010101100001001110000101001011000001110010111011222111211211211111222111121211121212111112122212112122121112111112111221111111111111111111111111", "positions_angstrom": [[6.015, 6.169, 9.468], [10.239, 8.063, 10.747], [2.365, 2.634, 10.132], [2.746, 8.416, 13.063], [7.28, 0.206, 9.964], [4.228, 0.771, 6.084], [3.615, 0.023, 8.439], [0.542, 6.837, 10.089], [8.544, 1.323, 6.2], [1.654, 8.799, 6.705], [7.317, 7.693, 6.182], [6.32, 3.353, 6.237], [9.71, 4.865, 11.933], [9.543, 2.977, 15.728], [10.498, 6.438, 8.626], [6.667, 6.423, 13.919], [0.406, 5.55, 11.097], [3.289, 8.769, 6.536], [4.272, 9.977, 7.054], [6.489, 6.297, 11.012], [4.106, 6.033, 13.92], [10.08, 3.846, 13.243], [1.027, 1.058, 5.916], [5.402, 3.016, 9.125], [3.034, 5.487, 8.101], [6.297, 2.449, 10.312], [7.544, 6.204, 6.824], [2.086, 7.251, 9.857], [8.376, 9.32, 8.065], [7.147, 10.422, 11.557], [9.004, 3.91, 14.537], [3.107, 3.1, 7.211], [0.102, 6.146, 7.046], [7.594, 2.522, 5.652], [7.888, 10.376, 5.785], [8.56, 9.712, 12.001], [9.104, 5.886, 6.517], [1.35, 9.315, 8.246], [1.951, 9.835, 13.236], [9.859, 0.043, 9.922], [2.167, 3.094, 11.647], [2.081, 4.222, 7.746], [1.308, 1.248, 7.521], [0.946, 4.78, 6.738], [2.177, 1.953, 5.138], [3.902, 2.659, 9.599], [8.712, 1.345, 7.845], [8.305, 6.582, 14.044], [7.343, 9.203, 6.785], [6.665, 4.953, 6.244], [7.473, 7.17, 16.725], [1.139, 9.95, 5.658], [8.909, 7.999, 14.452], [3.371, 6.312, 9.535], [8.544, 0.18, 8.969], [5.803, 9.532, 7.176], [6.145, 2.661, 7.715], [0.892, 7.412, 6.396], [7.179, 6.339, 8.403], [8.88, 5.438, 15.096], [1.502, 3.605, 9.137], [1.947, 10.284, 16.171], [2.012, 0.276, 8.633], [4.918, 3.121, 5.4], [3.795, 5.817, 11.022], [10.025, 1.533, 5.556], [1.886, 1.069, 10.022], [9.989, 9.576, 11.238], [5.551, 4.622, 9.323], [3.613, 2.255, 5.91], [4.75, 7.152, 9.124], [5.85, 9.497, 11.87], [2.388, 9.742, 22.83], [9.394, 8.07, 23.96], [0.655, 5.634, 22.352], [0.652, 3.767, 21.292], [9.422, 2.75, 21.728], [0.632, 6.108, 18.322], [9.404, 4.644, 22.857], [5.951, 2.489, 17.726], [5.888, 8.024, 20.297], [7.645, 6.825, 24.088], [6.893, 1.233, 12.519], [7.67, 1.174, 21.557], [5.893, 1.678, 23.534], [4.246, 6.452, 16.533], [7.6, 9.075, 20.645], [4.511, 3.928, 18.076], [5.721, 2.278, 15.753], [0.589, 6.505, 20.368], [4.136, 0.343, 23.367], [7.637, 0.342, 23.379], [5.892, 8.079, 23.954], [4.196, 9.038, 20.683], [4.17, 3.738, 21.329], [2.407, 7.26, 18.579], [7.05, 4.247, 17.432], [4.147, 9.265, 24.67], [5.875, 9.834, 18.938], [9.395, 1.674, 23.55], [0.652, 0.557, 19.391], [2.691, 2.742, 17.513], [4.148, 0.478, 19.652], [4.155, 5.637, 22.35], [4.099, 6.349, 20.419], [2.394, 1.678, 23.532], [7.653, 3.738, 21.315], [2.384, 7.171, 22.153], [7.716, 5.971, 18.26], [4.162, 1.205, 21.565], [0.681, 2.172, 17.952], [2.277, 1.367, 15.936], [2.396, 2.747, 21.683], [5.905, 4.651, 22.847], [5.762, 6.939, 18.589], [0.634, 0.34, 23.377], [5.886, 7.17, 22.148], [4.145, 6.823, 24.091], [2.554, 2.065, 19.688], [0.64, 9.26, 24.679], [2.416, 10.036, 19.282], [7.657, 0.48, 19.624], [7.634, 9.263, 24.679], [5.943, 1.895, 19.782], [2.404, 4.648, 22.849], [0.645, 6.819, 24.097], [2.061, 4.712, 18.107], [7.66, 5.635, 22.35], [9.521, 4.786, 18.303], [9.347, 2.009, 19.767], [4.22, 1.333, 17.794], [5.894, 9.743, 22.818], [9.346, 2.877, 17.742], [0.595, 9.14, 20.636], [3.884, 5.8, 18.443], [9.395, 8.161, 20.348], [5.901, 2.766, 21.762], [2.391, 8.074, 23.959], [3.21, 9.287, 16.393], [9.351, 9.999, 19.046], [0.674, 1.193, 21.488], [9.398, 7.167, 22.152], [9.388, 9.738, 22.833], [2.36, 8.192, 20.343], [5.223, 0.854, 13.966], [4.947, 7.465, 12.412], [9.356, 7.373, 18.499], [1.505, 5.302, 14.222], [7.769, 1.592, 17.843], [9.318, 8.778, 16.481], [6.626, 3.886, 11.816], [3.24, 3.78, 15.759], [8.874, 6.085, 12.603], [1.247, 9.656, 14.759], [2.184, 3.288, 13.792], [7.643, 6.401, 20.334], [5.373, 4.618, 15.201], [4.715, 3.216, 13.412], [2.345, 7.035, 15.072], [2.957, 0.614, 13.294], [0.713, 10.025, 12.207], [5.244, 9.187, 14.518], [5.607, 8.634, 16.647], [0.581, 7.047, 16.546], [7.402, 9.819, 16.418], [0.724, 10.113, 17.241], [7.506, 3.626, 13.964], [8.682, 3.989, 11.074]]}, "run_times": ["melt and quench of 2 cells with the learned potential PET-MAD, 64 runs (168 atoms): 2,776 to 5,001 s each on 4 vCPUs (AMD EPYC, Intel Xeon).", "r²SCAN relaxation, 127 runs (168 atoms): 162 to 802 s each on 16 vCPUs (AMD EPYC, Intel Xeon).", "HSE06 single point, 4 runs (168 atoms): 509 to 933 s each on 16 vCPUs (AMD EPYC, Intel Xeon)."]}